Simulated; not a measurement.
{"formula": "CoNi2", "space_group": "Immm", "property": "relaxed structure and formation energy", "method": {"name": "r²SCAN", "program": "dft", "known_error": "On magnetic metals in our tests, it missed measured formation enthalpies by 0.08 eV per atom and volumes by 2% on average. Its competing phases and elements may have used one too. Put on one zero, their energies agreed within 0.13 meV per atom in nine of ten, but about one magnetic run in fifty ended in another state."}, "notes": ["A learned potential took the relaxation's first steps, and DFT finished it. No distortion of lower symmetry was looked for, except any that an order of spins or orbitals brings, so the crystal may be unstable against one.", "The hull is built from a list of measured and predicted phases of these elements, in the same method. Most of those were relaxed by a learned potential and then loosely by DFT, which in a few left the potential's cell as it was.", "In our tests the cohesive energies of 22 transition metals missed by 0.4 eV per atom on average, and a compound carries its elements' errors in proportion.", "The states at the Fermi level are averaged over about 0.1 eV.", "The formation energy is relative to ferromagnetic fcc Co (lower in r²SCAN than its usual form) and ferromagnetic fcc Ni.", "Our list of phases has no other structure of this formula, so none was compared.", "r²SCAN puts the magnetic metals Cr, Fe and Co too low in energy beside many of their compounds, so one that has been made can seem unstable, most of all where that element is among its competing phases. In our tests, the formation energies of CoSb, Co₂P, Zr₂Co, HfCo₂, FeGe, FeSi and Cr₃Si lay about 0.1 to 0.2 eV per atom above measured ones, but those of Pt's alloys with Cr or Fe (CrPt₃, FePt, FePt₃ and Fe₃Pt) lay about as far below.", "r²SCAN can give a metal moments that are too large, or that the real one lacks, and can choose the wrong order."], "structure": {"cell": {"a": 2.444, "b": 3.525, "c": 7.354}, "sites": [["Co", "2a", 0, 0, 0], ["Ni", "4i", 0, 0, 0.334]], "relaxed_in": "r²SCAN", "before_relaxation": {"source": "a calculated one from the Alexandria database", "space_group": "Immm", "cell": {"a": 2.475, "b": 3.538, "c": 7.44}, "sites": [["Co", "2a", 0, 0, 0], ["Ni", "4i", 0, 0, 0.3343]]}}, "values": {"formation_energy_eV_per_atom": -0.011, "energy_above_hull_meV_per_atom": 6, "cohesive_energy_eV_per_atom": 4.69, "band_gap_eV": 0.0, "states_at_fermi_level_per_eV_per_atom": 0.75, "unenhanced_sommerfeld_coefficient_mJ_per_K2_per_mol_of_atoms": 1.76, "density_g_per_cm3": 9.24, "volume_Å3_per_atom": 10.56, "magnetic_order": "ferromagnetic", "kind_of_order_is_decided_in_this_method": true, "net_moment_μB_per_formula_unit": 3.27, "dimensions_of_bonding": 3, "is_polar": false, "nearest_neighbours_Å": {"Co–Co": 2.44, "Ni–Ni": 2.44}, "neighbours": {"Co": "2 Co at 2.44 Å and 10 Ni (2 at 2.46 and 8 at 2.47 Å) [cuboctahedron]", "Ni": "7 Ni (3 at 2.44 and 4 at 2.48 Å) and 5 Co (1 at 2.46 and 4 at 2.47 Å) [cuboctahedron]"}, "lowest_mixture_of_other_formulas": [{"formula": "CoNi", "space_group": "Pmma", "share_of_atoms": 0.571, "formation_energy_eV_per_atom": -0.024, "structure_is_from": "our own calculations"}, {"formula": "CoNi8", "space_group": "I4/mmm", "share_of_atoms": 0.429, "formation_energy_eV_per_atom": -0.007, "structure_is_from": "Alexandria"}], "energy_above_that_mixture_meV_per_atom": 6}, "notes_on_the_results": {"notes": ["The relaxed crystal is itself among the listed phases, one from Alexandria."]}, "run_times": {"relaxation_and_ground_state": ["The learned potential PET-OMat, first guess at the structure, which DFT may not use (3 atoms): 16 s on 4 vCPUs (Intel Xeon).", "r²SCAN single point, 10 runs: from 5 s (3 atoms, 1,536 k-points, spin-polarised, light settings) to 35 s (6 atoms, 1,350 k-points, spin-polarised) on 4 vCPUs (AMD EPYC), summing to 2.3 min.", "r²SCAN single point (12 atoms, 714 k-points, spin-polarised): 18 s on 16 vCPUs (AMD EPYC).", "r²SCAN relaxation (3 atoms, 1,125 k-points, spin-polarised, 7 steps): 20 s on 4 vCPUs (Intel Xeon Platinum 8259CL).", "r²SCAN relaxation (3 atoms, 6,561 k-points, spin-polarised, 6 steps): 5 s on one H100 GPU.", "r²SCAN relaxation, 4 runs (spin-polarised): from 12 s (6 atoms, 576 k-points, 6 steps) to 22 s (6 atoms, 1,350 k-points, 10 steps) on 16 vCPUs (AMD EPYC), summing to 69 s.", "r²SCAN single point, 3 runs (spin-polarised, light settings): from 23 s (6 atoms, 768 k-points) to 3.6 min (6 atoms, 800 k-points) on 4 vCPUs (AMD EPYC), summing to 4.4 min.", "r²SCAN single point (12 atoms, 384 k-points, spin-polarised, light settings): 23 s on 16 vCPUs (AMD EPYC).", "r²SCAN single point with band energies (3 atoms, 6,561 k-points, bands at 1,008 k-points, spin-polarised): 27 s on 4 vCPUs (AMD EPYC 9R45).", "Together these used 60 vCPU-minutes and 5 s of an H100."]}}